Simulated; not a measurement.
{"formula": "Ca3Cu2Zn4", "space_group": "C2/m", "property": "orbital make-up of the electronic states", "method": {"name": "r²SCAN, with Löwdin's projections of the states", "program": "our DFT code", "known_error": "In our tests on 61 crystals, our DFT code and VASP agreed within 0.05 eV on a centre and 1 point on a share nine times in ten, but another choice of orbitals often changes a share by 10 to 60% of itself, and typically moves a centre by 0.1 eV, or by 0.3 for an early metal's d and 0.7 for a metal's p."}, "notes": ["Our DFT code projects the states on free atoms' orbitals, made orthogonal by Löwdin's method, and our own script averages over energy, so counts and shares are approximate.", "A shell's centre is the mean energy of the middle 80% of its filled states, over all its element's atoms, and its marks are the means around their 10% and 90% points. Its count includes its share of the bonds, so a formally empty shell has one too.", "In our tests against measurement (in arXiv:1505.05245 and arXiv:2007.11150), r²SCAN put the d states of Zn and Cd 1.6 to 3.2 eV too high.", "Energies are from the Fermi level, and states are counted down to −12 eV, or −17 for Zn 3d. A shell may have gaps between its marks, so its centre is a mean and needn't be a level. Weight in a distant band can pull a mark far out, and the centre too.", "Densities of states are of both spins, and are converged to about 5%, except beside narrow peaks and in dips. Those at the Fermi level are averaged over about 0.1 eV, so beside a steep edge they take in its tail.", "The empty d shell of Ca is projected on for the shares, and not for the counts.", "The d shell of Ca is wide enough to take in part of the neighbours' states, so its weight at the Fermi level can be too high."], "caution": "Some of these results are doubtful; see the notes after them.", "values": {"filled_shells": {"Cu 3d": {"electrons_per_atom": 9.9, "centre_eV": -3.0, "lower_mark_eV": -3.5, "upper_mark_eV": -2.6}, "Zn 3d": {"electrons_per_atom": 10.0, "centre_eV": -7.38, "lower_mark_eV": -7.6, "upper_mark_eV": -7.2}}, "states_at_the_fermi_level_per_eV_per_atom": 0.55, "mean_states_per_eV_per_atom_in_ranges_from_the_fermi_level": {"−1.5 to 0 eV": 0.41, "−0.3 to 0 eV": 0.52, "0 to 0.3 eV": 0.58, "0 to 1.5 eV": 0.52}, "shares_at_the_fermi_level_percent": {"Ca 3d": 36, "Cu 3d": 3, "the rest": 61}, "states_at_the_fermi_level_per_eV_per_atom_of_its_element": {"Ca 3d": 0.59, "Cu 3d": 0.068, "Zn 3d": 0.006}}, "structure": {"cell": {"a": 10.277, "b": 4.48, "c": 8.388, "beta": 106.74}, "sites": [["Ca", "2a", 0, 0, 0], ["Ca", "4i", 0.3669, 0, 0.3087], ["Cu", "4i", 0.3322, 0, 0.666], ["Zn", "4i", 0.1042, 0, 0.4258], ["Zn", "4i", 0.2762, 0, 0.9304]], "relaxed_in": "r²SCAN", "starting_structure": "a calculated one from the Alexandria database"}, "ground_state": {"method": "r²SCAN", "program": "our DFT code", "energy_above_hull_meV_per_atom": 46, "magnetic_order": "none"}, "notes_on_the_results": {"notes": ["Within 1.5 eV of the Fermi level the density of states, per eV and atom and averaged over about 0.1 eV, is highest (0.61) at +0.30 eV. Within 1.5 eV of the Fermi level it is lowest (0.32) at −1.15 eV.", "The rest of the states lies in shells that aren't named, such as most elements' outer s, or in no orbital, as between the atoms. At the Fermi level it is so large that the named shells are a poor description. Most metals' empty p shells aren't projected on, so their neighbours' counts and shares take in part of that weight."]}, "run_times": {"this_property": ["Our DFT code, r²SCAN single point with density of states, 2 runs (9 atoms, 405 k-points, 2,048-point k-mesh for the density of states): 37 to 40 s each on 16 vCPUs (AMD EPYC).", "Of these, the runs added for the analysis of the shells (methods run: r²SCAN) used 9.9 vCPU-minutes.", "Of these, the runs added for the analysis of the Fermi level (methods run: r²SCAN) used 11 vCPU-minutes.", "A calculation may also rest on runs that weren't added for it."]}}